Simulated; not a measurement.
{"formula": "HfTiMn2Ir2Al2", "space_group": "P-4m2", "property": "orbital make-up of the electronic states", "method": {"name": "r²SCAN, with Löwdin's projections of the states", "program": "our DFT code", "known_error": "In our tests on 61 crystals, our DFT code and VASP agreed within 0.05 eV on a centre and 1 point on a share nine times in ten, but another choice of orbitals often changes a share by 10 to 60% of itself, and typically moves a centre by 0.1 eV, or by 0.3 for an early metal's d and 0.7 for a metal's p."}, "notes": ["Our DFT code projects the states on free atoms' orbitals, made orthogonal by Löwdin's method, and our own script averages over energy, so counts and shares are approximate.", "A shell's centre is the mean energy of the middle 80% of its filled states, over all its element's atoms, and its marks are the means around their 10% and 90% points. Its count includes its share of the bonds, so a formally empty shell has one too.", "The shares of the highest filled and the lowest empty state are means over any states that are degenerate with them. Those within 0.3 eV can differ, since a flatter band nearby can outweigh that state.", "The rest of the states lies in shells that aren't named, such as most elements' outer s, or in no orbital, as between the atoms. Most metals' empty p shells aren't projected on, so their neighbours' counts and shares take in part of that weight.", "These states are calculated without spin–orbit coupling, which would split Hf 5d and Ir 5d.", "The remaining notes are on the crystal's structure and ground state.", "r²SCAN can choose the wrong magnetic order, or give one to a crystal that really has none."], "caution": "The crystal's structure or ground state is in some doubt; see the notes after the results.", "structure": {"cell": {"a": 4.355, "c": 6.382}, "sites": [["Hf", "1a", 0, 0, 0], ["Ti", "1c", 0.5, 0.5, 0.5], ["Mn", "2g", 0, 0.5, 0.2628], ["Ir", "2g", 0, 0.5, 0.7405], ["Al", "1b", 0.5, 0.5, 0], ["Al", "1d", 0, 0, 0.5]], "relaxed_in": "r²SCAN", "starting_structure": "a calculated one from the Open Quantum Materials Database"}, "values": {"filled_shells": {"Hf 5d": {"electrons_per_atom": 3.2, "centre_eV": -3.16, "lower_mark_eV": -6.1, "upper_mark_eV": -0.7}, "Ti 3d": {"electrons_per_atom": 2.9, "centre_eV": -2.38, "lower_mark_eV": -5.2, "upper_mark_eV": -0.4}, "Mn 3d": {"electrons_per_atom": 5.6, "centre_eV": -3.12, "lower_mark_eV": -4.8, "upper_mark_eV": -0.9}, "Ir 5d": {"electrons_per_atom": 8.0, "centre_eV": -3.52, "lower_mark_eV": -5.1, "upper_mark_eV": -1.9}, "Al 3p": {"electrons_per_atom": 2.6, "centre_eV": -3.66, "lower_mark_eV": -6.4, "upper_mark_eV": -0.9}}, "shares_within_0.3_eV_of_the_valence_band_top_percent": {"Mn 3d": 34, "Ti 3d": 19, "Al 3p": 14, "Ir 5d": 14, "Hf 5d": 12, "the rest": 7}, "shares_within_0.3_eV_of_the_conduction_band_bottom_percent": {"Mn 3d": 48, "Ti 3d": 19, "Ir 5d": 10, "Hf 5d": 9, "Al 3p": 4, "the rest": 10}, "shares_of_the_highest_filled_state_percent": {"Mn 3d": 41, "Ti 3d": 20, "Hf 5d": 14, "Al 3p": 9, "Ir 5d": 9, "the rest": 7}, "shares_of_the_lowest_empty_state_percent": {"Mn 3d": 43, "Ti 3d": 25, "Hf 5d": 12, "Ir 5d": 6, "Al 3p": 4, "the rest": 10}}, "ground_state": {"method": "r²SCAN", "program": "our DFT code", "energy_above_hull_meV_per_atom": 26, "magnetic_order": "antiferromagnetic"}, "notes_on_the_results": {"notes": ["Energies are from the valence-band top, and states are counted down to −12 eV, or −17 for Hf 5d, Ti 3d and Al 3p. A shell may have gaps between its marks, so its centre is a mean and needn't be a level. Weight in a distant band can pull a mark far out, and the centre too.", "The remaining notes are on the crystal's structure and ground state.", "In its magnetic order, a distortion strains the crystal by up to 2.7%, which is averaged out in the structure that is given.", "The ground state's band edges weren't searched for again with spin–orbit coupling, so its gap with that may be too wide.", "Calculated moments can open a gap as narrow as this crystal's in one that is really a metal, as r²SCAN's do in TaSe₂, though a real gap may also be wider."]}, "run_times": {"this_property": ["Our DFT code, r²SCAN single point with density of states (32 atoms, 75 k-points, 405-point k-mesh for the density of states, spin-polarised): 3.6 min on 16 vCPUs (AMD EPYC)."]}}